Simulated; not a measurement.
{"material": "amorphous Hf₅₄Ti₂₄Zr₂₂ oxide", "nominal_atomic_percent": {"Hf": 18.0, "O": 66.67, "Ti": 8.0, "Zr": 7.33}, "how_its_cells_were_made": "The learned potential PET-MAD-S 1.6 cooled 6 melts of about 100 atoms (starting temperature 4200 to 4500 K) at 91 to 99 K/ps, with its pressure corrected to DFT's, to 45% of their starting temperature, and then to 300 K in a few ps. VASP, in r²SCAN+rVV10 without spin, then relaxed each glass's atoms and volume at 0 K. Springs kept the hot anions from pairing. So fast a quench leaves more disorder than a real glass has, and the composition may really crystallise or unmix.", "cells": 6, "density": {"method": "The volume that VASP's r²SCAN+rVV10 gave after the learned potential's quench.", "known_error": "It was 4% from the measured density (root mean square) in 45 oxide glasses and dense films.", "g_per_cm3": 7.44}, "thermal_conductivity": {"method": "Calculated by the harmonic theory of Allen and Feldman, in r²SCAN+rVV10 without spin, by our plane-wave PAW DFT code. That relaxed each cell's atoms again at its volume, to 0.003 eV/Å, and found its force constants by perturbation theory, at 500 eV and Γ. They were interpolated to 4×4×4 wavevectors, with the long-ranged forces of the Born charges. A mode's diffusivity sums its couplings to the others by the heat flux, and we gave that sum's delta function a Gaussian's standard deviation of 1.2 meV, which is four spacings of the lower half of the modes. The modes have Bose–Einstein statistics, and the structure is frozen at every temperature. Anharmonicity, the long free paths of sound waves, any electrons' heat and a film's interfaces are left out.", "known_error": "It usually reads low, and it failed its check on films. For about 55 bulk oxide glasses at room temperature, it gave a median 0.8 of the measured value, and 0.65 to 1.1 for eight in ten. About a quarter of those were measured as diffusivities, which we multiplied by our own heat capacities. For 19 oxide and nitride films the median was 0.8 too, but that range was 0.5 to 1.6, and it predicted the changes between one laboratory's films no better than assuming none. In–Zn and In–Ga–Zn oxides read 0.45 to 0.75, and no oxide of Hf or Zr could be checked. Other temperatures are nearly unchecked, and the cold values can be much lower still, as Si₃N₄'s was at 100 K.", "numerical_tests": "In tests on three to fourteen oxide cells each, other k-points, a higher cutoff or HSE06 moved the value at 300 K by under 2%. Twice the atoms moved Al₂O₃'s by 2%, and SiO₂'s by −1 ± 8%. VASP's force constants, with our own sum, agreed within 3% in two cells.", "cautions": ["Some of these results are doubtful; see the notes after them."], "at_300_k_w_per_m_k": 0.902, "its_standard_error_over_the_cells": 0.02, "by_cell_at_300_k_w_per_m_k": {"1": 0.827, "2": 0.897, "3": 0.955, "4": 0.906, "5": 0.905, "6": 0.919}, "thermal_diffusivity_at_300_k_mm2_per_s": 0.346, "by_temperature_w_per_m_k": {"100 K": 0.405, "150 K": 0.586, "200 K": 0.725, "250 K": 0.828, "300 K": 0.902, "400 K": 0.994, "500 K": 1.05, "600 K": 1.08}, "notes_on_the_results": {"cautions": ["In cells 1 and 6, some interpolated modes away from Γ are imaginary, and are left out."]}}, "minimum_thermal_conductivity": {"method": "Cahill and Pohl's formula, for comparison, with the speeds of sound from Voigt's averages of VASP's r²SCAN+rVV10 elastic constants. For those a learned potential proposed how the ions follow a strain.", "known_error": "For about 75 oxides and nitrides, the value at 300 K was a median 1.0 times the measured one, and 0.7 to 1.6 for eight in ten. Such cells' Young's moduli average about a fifth under the measured ones, so the speeds are probably a tenth low.", "longitudinal_and_transverse_speeds_km_per_s": [5.29, 2.77], "at_300_k_w_per_m_k": 1.0, "at_high_temperature_w_per_m_k": 1.2}, "thermodynamics": {"method": "Our harmonic sums over the same r²SCAN+rVV10 modes of our DFT code, at constant volume.", "known_error": "They weren't checked against measurements. They leave out anharmonicity, expansion, the glass transition and the configurational entropy.", "heat_capacity_j_per_g_k": {"100 K": 0.136, "150 K": 0.212, "200 K": 0.272, "250 K": 0.317, "300 K": 0.35, "400 K": 0.392, "500 K": 0.416, "600 K": 0.43}, "vibrational_entropy_at_300_k_j_per_k_and_mole_of_atoms": 18.9, "zero_point_energy_mev_per_atom": 70.0}, "vibrations": {"method": "Our sums over the same harmonic r²SCAN+rVV10 modes and Allen–Feldman diffusivities of our DFT code, with the cells pooled. A participation ratio is 1 where all atoms share a mode's energy equally.", "known_error": "They weren't checked against measurements. In four cells of various glasses, VASP's wavenumbers agreed within about 5 cm⁻¹ (root mean square). So small a cell describes the lowest band poorly, and overstates a localised mode's participation ratio.", "columns": ["per cent of the modes", "their mean diffusivity in mm²/s", "per cent of the conductivity at 300 K", "their mean participation ratio at Γ", "per cent of the infrared intensity at Γ, by the Born charges of every cell"], "by_wavenumber_per_cm": {"0 to 50": [1.4, 0.986, 5.2, 0.17, 0.1], "50 to 100": [6.4, 0.486, 11.9, 0.2, 0.8], "100 to 150": [9.0, 0.383, 12.9, 0.25, 1.7], "150 to 200": [8.4, 0.34, 10.4, 0.33, 3.4], "200 to 250": [7.8, 0.302, 8.3, 0.38, 6.6], "250 to 300": [8.1, 0.298, 8.0, 0.4, 11.3], "300 to 350": [7.6, 0.322, 7.8, 0.4, 13.0], "350 to 400": [7.5, 0.33, 7.4, 0.4, 12.1], "400 to 450": [7.5, 0.333, 6.9, 0.38, 12.4], "450 to 500": [7.3, 0.32, 6.0, 0.38, 11.5], "500 to 550": [6.8, 0.293, 4.7, 0.34, 9.7], "550 to 600": [5.9, 0.292, 3.7, 0.31, 5.7], "600 to 650": [4.2, 0.274, 2.2, 0.29, 4.0], "650 to 700": [3.2, 0.298, 1.6, 0.3, 2.1], "700 to 750": [3.6, 0.293, 1.6, 0.29, 2.3], "750 to 800": [3.0, 0.252, 1.0, 0.19, 1.7], "800 to 850": [1.7, 0.137, 0.3, 0.1, 0.9], "850 to 900": [0.5, 0.096, 0.0, 0.04, 0.5], "900 to 950": [0.1, 0.069, 0.0, 0.02, 0.2], "950 to 1000": [0.1, 0.097, 0.0, 0.02, 0.1]}}, "dielectric_response": {"method": "Perturbation theory in r²SCAN+rVV10 by our DFT code, on a shifted 2×2×2 mesh, with the ions' part from the harmonic modes at Γ. One soft mode can dominate that part in a cell, so these are medians over every cell.", "known_error": "These weren't themselves checked against measurements. In 356 oxide cells both constants were a median 2% above those of a method in VASP, whose static constant erred by about 25% against measured oxides. That one was 1.6 to 1.8 times too high for five of nine films with much La or Zr, and only 0.4 to 0.6 of the four highest measured constants, those of Nb₂O₅, SrTa₂O₆, LaLuO₃ and a bismuth borate.", "electronic_dielectric_constant": 4.82, "static_dielectric_constant": 23.0, "mean_born_charges_e": {"Hf": 5.15, "O": -2.55, "Ti": 4.84, "Zr": 5.21}}, "run_times": ["r²SCAN+rVV10 relaxation, perturbation theory with a field and Allen–Feldman sums in our DFT code, 6 runs (99 to 102 atoms): 691 to 1,319 s each on 16 vCPUs (AMD EPYC)."]}